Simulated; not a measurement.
{"formula": "YbGeI4", "space_group": "C2/m", "property": "effective masses", "method": {"name": "r²SCAN+rVV10 without spin–orbit coupling or phonons, as the bare bands' conductivity masses, averaged over each edge's carriers at 300 K", "program": "The DFT code and BoltzTraP2 26.3.1"}, "notes": ["The layers lie in the bc plane.", "A carrier's mass is the harmonic mean over directions.", "The distance to the next band is the least at one k-point, among the states within 0.1 eV of the edge.", "A density-of-states mass gives the effective density of states at 300 K, and can lie under the conductivity mass where a band isn't parabolic.", "Spin–orbit coupling on its heavy atoms can change the masses markedly.", "Values are capped at 50 mₑ. A heavier mass is only rough, and the interpolation's noise can make it far too light.", "Coordinates of k are in the reciprocal axes of the conventional cell.", "The remaining notes are on the crystal's structure and ground state.", "r²SCAN binds trivalent Yb too weakly, by about 0.6 eV for each Yb atom beyond its usual error, and divalent YbCl₂ by 0.4, in our tests against measurement.", "r²SCAN puts ytterbium's filled 4f states too high, so the real gap may be much wider than r²SCAN's.", "With spin–orbit coupling a gap in r²SCAN+rVV10 is usually too narrow, so it needn't be nearer the real one than the gap without."], "caution": "Some of these results are doubtful; see the notes after them.", "structure": {"cell": {"a": 15.755, "b": 4.32, "c": 7.506, "beta": 118.53}, "sites": [["Yb", "2a", 0, 0, 0], ["Ge", "2d", 0, 0.5, 0.5], ["I", "4i", 0.1262, 0, 0.4661], ["I", "4i", 0.3721, 0, 0.0457]], "relaxed_in": "r²SCAN+rVV10", "starting_structure": "a calculated one from the Open Quantum Materials Database"}, "values": {"electron_mass_mₑ": 0.49, "electron_masses_by_direction_mₑ": {"along b": 0.23, "at 6° from a": 0.71, "at 6° from the normal to the ab plane": 2.5}, "electron_mass_within_layers_mₑ": 0.4, "electron_density_of_states_mass_mₑ": 0.94, "effective_density_of_conduction_states_at_300_K_per_cm3": 2.3e+19, "conduction_bottom_at": "zone-boundary point k = (1, 0, −0.5)", "distance_to_the_next_conduction_band_eV": 0.48, "hole_mass_mₑ": 34, "hole_masses_by_direction_mₑ": {"along b": 12, "at 20° from a": "over 50", "at 20° from the normal to the ab plane": "over 50"}, "hole_mass_within_layers_mₑ": 23, "hole_density_of_states_mass_mₑ": 24, "effective_density_of_valence_states_at_300_K_per_cm3": 3e+21, "valence_top_at": "Γ", "distance_to_the_next_valence_band_eV": 0.0}, "ground_state": {"method": "r²SCAN+rVV10", "program": "dft", "energy_above_hull_meV_per_atom": 26, "magnetic_order": "none"}, "notes_on_the_results": {"notes": ["Holes, whose edge lies at Γ: 11.9 mₑ along b, 330 at 20° from a and 750 at 20° from the normal to the ab plane, with a harmonic mean of 33.8. Within the layers the mass runs from 11.9 mₑ along b to 430 along c, with a harmonic mean of 23.1, or 19.2 with the heavier counted as 50. Their density-of-states mass, with all bands and valleys, is 24.3 mₑ. At the edge's own wavevector, the next band lies 0.05 eV lower. Among the states within 0.1 eV of the edge, that vertical distance falls to zero.", "HSE06 puts the conduction bottom at zone-boundary point k = (1, 0, 0), so the electrons' masses may differ from these.", "The gap of these bands, 0.25 eV, is well under HSE06's, 2.03, so a light band's mass is probably too light.", "r²SCAN+rVV10 puts ytterbium's filled 4f states too high, so the holes here may be theirs where a real crystal's aren't.", "The remaining notes are on the crystal's structure and ground state.", "Spin–orbit coupling takes the ground state's density of states at the Fermi level from 0.00 to 1.62 per eV per atom."], "on_the_method": {"known_error": "We have no test on bands as narrow as its holes', whose masses depend strongly on the functional, and whose real carriers often hop as small polarons."}}, "run_times": {"this_property": ["r²SCAN+rVV10 single point with band energies, 2 runs (6 atoms, 108 k-points): 26 s (bands at 45 k-points) and 31 s (bands at 72 k-points) on 4 vCPUs (Intel Xeon).", "r²SCAN+rVV10 single point with band energies, 4 runs (6 atoms, 108 k-points): from 11 s (bands at 320 k-points) to 23 s (bands at 257 k-points) on 16 vCPUs (Intel Xeon), summing to 69 s.", "BoltzTraP2, band interpolation and Boltzmann transport (6 atoms, 8 bands, 605 irreducible k-points): 30 s on 4 vCPUs (AMD EPYC).", "Together these used 24 vCPU-minutes."]}}